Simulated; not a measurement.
{"formula": "Ba4B2ON4", "space_group": "Cmce", "property": "point defect", "of": {"defect": "K on Ba's site", "site": ["Ba", "8f", 0, 0.1936, 0.3065]}, "method": {"name": "HSE06 supercell at one k-point, with the atoms held where r²SCAN left them after a search in PBEsol, and corrected for its size", "program": "VASP 6.6.1, with our DFT code for the band gap and the permittivities, and pydefect 0.10.1 for the correction", "known_error": "Only two deep acceptors' levels were checked, which were 0.06 and 0.13 eV deeper than measured; it binds localised holes less deeply than our study in r²SCAN, by up to 2 eV in the widest gaps."}, "notes": ["Charges from +1 to −1 were calculated, in a supercell of 66 atoms whose images lie 10.3 Å apart. There, at one mean-value k-point, away from Γ, VASP relaxed eleven defect structures with PBEsol, and then, with r²SCAN, the best at each charge that the defect held. A relaxation stops, often at its first step in the second functional, once it is predicted to gain under 4 meV more in the first or 8 meV in the second, and that gain is counted. One that runs out of steps may have up to 50 meV left. The size correction (after Kumagai and Oba) uses a static permittivity of 16.3 to 18.0 by axis. Of two sites it is on the one that is lowest at a charge of −1, by 0.01 eV in PBEsol. Its other charges were started only there, and on another site its levels may differ.", "Only the nearest neighbours are listed, so longer bonds may be left out.", "The remaining notes are on the crystal's structure and ground state.", "The gap in r²SCAN is typically 20 to 30% too narrow, by our tests."], "caution": "Some of these results are doubtful; see the notes after them.", "values": {"host_band_gap_eV": 4.0, "stable_charges": [0, -1], "further_charges_may_be_stable": true, "transition_levels": [{"charges": "0/-1", "above_valence_band_eV": null, "below_conduction_band_eV": null}]}, "structure": {"cell": {"a": 15.813, "b": 7.295, "c": 7.323}, "sites": [["Ba", "8d", 0.1741, 0, 0], ["Ba", "8f", 0, 0.1936, 0.3065], ["B", "8d", 0.3623, 0, 0], ["O", "4a", 0, 0, 0], ["N", "16g", 0.1342, 0.13, 0.6289]], "relaxed_in": "r²SCAN", "starting_structure": "a measured one from the Crystallography Open Database"}, "ground_state": {"method": "r²SCAN", "program": "our DFT code", "energy_above_hull_meV_per_atom": 0, "magnetic_order": "none"}, "notes_on_the_results": {"notes": ["VASP then ran HSE06 on two of the defect's structures and on the perfect cell, with the atoms held. Those are the states that were stable in r²SCAN or might become so, and the hybrid hasn't tested any other charge. The valence-band top is the perfect cell's highest level, moved by r²SCAN's step from its k-point to the true top, and the gap of 4.0 eV is HSE06's by our DFT code.", "As the Fermi level rises through the gap, the defect's charge goes from 0 to −1. (0/−1) isn't settled: at a charge of 0, the study in r²SCAN, with self-interaction taken out, traps its hole, and the hybrid binds it less than that study does, and by under 0.6 eV if at all, on a structure from that study. It isn't known whether the defect can turn positive.", "Counting from the valence-band top, the study from r²SCAN's energies, in the same gap, has (0/−1) at 0.56 eV. That study's energy at a charge of 0 isn't plain r²SCAN's, whose self-interaction tends to spread a carrier. The trapped hole's energy is taken from its orbital, as calculated in the same structure without that carrier.", "At a charge of −1, it has 2 O at 2.69 Å, 6 N at 2.93 to 3.28 Å and 2 B at 2.97 Å, where Ba had 2 O at 2.65 Å, 6 N at 2.80 to 3.21 Å and 2 B at 2.96 Å.", "With self-interaction taken out, the study in r²SCAN traps a hole 0.56 eV from the valence-band top, at a charge of 0. Methods can differ by half an eV or more on such a carrier, even on one structure.", "These further numbers aren't settled. A state at a charge of 0 isn't counted, since a carrier is bound less than in r²SCAN with its self-interaction taken out. If it is counted, then by HSE06's own states, at 0 and −1, (0/−1) lies 0.25 eV above the valence-band top.", "No starting structure put a second hole into the first one's distortion, so a state with two may lie lower than any here, which would deepen its level or add one.", "HSE06 often makes so wide a gap too narrow, by a few tenths of an eV or, in the widest, by over 2 eV, so levels may lie further from one edge or both than is given, and one just inside the true gap may be missed."]}, "run_times": {"this_property": ["Our DFT code, r²SCAN single point (22 atoms, 36 k-points): 8 s on 4 vCPUs (AMD EPYC).", "Our DFT code, HSE06 single point with band energies, 2 runs (22 atoms, 3×3×3 k-mesh): 55 s (bands at 1 k-point) and 2.9 min (bands at 2 k-points) on 16 vCPUs.", "Our DFT code, r²SCAN single point with band energies (22 atoms, 48 k-points, bands at 4 k-points): 15 s on 4 vCPUs (AMD EPYC).", "Our DFT code, r²SCAN DFPT Γ-point phonons, permittivity and Born charges with their ground state (22 atoms, 36 k-points, further k-points of its own for the field's response): 55 s on 16 vCPUs (AMD EPYC).", "pydefect, finite-size charge corrections, 18 runs: 2 to 4 s each on 4 vCPUs (AMD EPYC), summing to 51 s.", "Its runs, timed or not, include those on the perfect crystal, and the semilocal search for the defect's structures."]}}